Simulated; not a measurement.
{"material": "monolayer MoSe₂ on In(001)", "family": "contacts to monolayer semiconductors", "design": {"channel": "MoSe2", "contact": "In", "face": "(001)"}, "system": "monolayer MoSe₂ on In(001)", "channel": "MoSe₂", "contact": "In", "contact_structure": "body-centred tetragonal", "contact_face": "(001)", "method": "One unstrained sheet on a slab of the contact, relaxed in r²SCAN+rVV10 by our DFT code, with 0.1 eV of Gaussian smearing, from a structure that the learned potential PET-MAD had chosen and relaxed. The free sheet's HSE06 band edges, with spin–orbit shifts from r²SCAN in VASP, are placed by the electrostatic potential at the sheet's innermost atoms. The values are the cells' weighted mean.", "check_against_measurements": {"summary": "Against published spectra of 18 monolayers on clean conductors (such as those of Bruix et al.), hole barriers were 0.20 eV off (root mean square, and 0.64 at worst), and the change from one channel to another 0.13 eV off, while three monolayer transistors' electron barriers (Xing et al. and Liu et al.) were 0.16 to 0.63 eV under the calculated ones. The change from one contact to another is much less sure: in those spectra it was 0.23 eV off, no better than predicting no change (0.20), and in devices, mostly of thicker flakes that were calculated as one sheet, it was 0.34 eV off against 0.42, a gain that rests on one laboratory's series, with only 5 of 14 large calculated changes measured at half their size or more. One more measured contact gave no result, as its relaxation didn't settle. A later comparison, with one spectrum each of MoSSe, WSSe, PtTe₂, phosphorene, arsenene and PbI₂ (such as that of Sakano et al.), was worse: their hole barriers were 0.38 eV off (0.73 for phosphorene), and a change of channel 0.41 eV, against 0.73 for predicting none. Beyond those, only the dichalcogenides of Mo and W, PtSe₂, InSe and GaSe were compared. The other properties, the metallic compounds and most of the other contacts weren't.", "properties": {"electron barrier": {"bar": "missed, with an error of 0.23 eV in a change of contact in spectra, against 0.20 for predicting no change, though it met the bar in devices and, over all the spectra, for a change of channel", "least_change_taken_as_resolved": "0.45 eV"}, "hole barrier": {"bar": "missed, with an error of 0.23 eV in a change of contact in spectra, against 0.20 for predicting no change, though it met the bar in devices and, over all the spectra, for a change of channel", "least_change_taken_as_resolved": "0.45 eV"}}, "failed": {"a barrier's change between two contacts, against spectra": "an error in a change of 0.23 eV, against a bar of 0.40 and 0.20 for predicting no change, though it beat that against devices"}}, "limits": "This is an ideal, clean and static contact to an undoped sheet, unlike a metal that is evaporated straight onto one. The free sheet's edges are moved rigidly, which leaves out the contact's screening of the gap and the mixing of their states. Barriers read from transistors can be far lower. Only pure Fe, Co and Ni have spin, and no charge density wave is looked for. The sheet can shift one thin slab's work function by up to about 0.3 eV.", "definitions": "The electron barrier is the sheet's conduction edge less the Fermi level, and the hole barrier the Fermi level less its valence edge. The spacing is between the two facing planes of atoms. The work of separation parts the two without letting either relax.", "free_sheet": {"structure": "2H", "lattice_A": [3.304, 3.304], "ionisation_energy_eV": 5.622, "electron_affinity_eV": 3.817}, "values": {"electron_barrier_eV": 0.54, "hole_barrier_eV": 1.265, "work_function_of_slab_underside_eV": 4.064, "vacuum_level_change_on_adding_sheet_eV": 0.302, "rigid_work_of_separation_J_per_m2": 0.413, "spacing_between_outer_planes_A": 3.243}, "cells": [{"contact_thickness": "4 planes", "contact_strains": [0.0291, -0.0277], "area_A2": 113.42, "weight": 0.5, "values": {"electron_barrier_eV": 0.526, "hole_barrier_eV": 1.279, "work_function_of_slab_underside_eV": 4.059, "vacuum_level_change_on_adding_sheet_eV": 0.293, "rigid_work_of_separation_J_per_m2": 0.401, "spacing_between_outer_planes_A": 3.269}, "largest_force_eV_per_A": 0.023, "structure_from_learned_potential": {"cell_A": [[-9.911, 0.0, 0.0], [3.304, -11.444, 0.0], [0.0, 0.0, 28.06]], "symbols": ["Mo", "Se", "Se", "Mo", "Se", "Se", "Mo", "Se", "Se", "Mo", "Se", "Se", "Mo", "Se", "Se", "Mo", "Se", "Se", "Mo", "Se", "Se", "Mo", "Se", "Se", "Mo", "Se", "Se", "Mo", "Se", "Se", "Mo", "Se", "Se", "Mo", "Se", "Se", "In", "In", "In", "In", "In", "In", "In", "In", "In", "In", "In", "In", "In", "In", "In", "In", "In", "In", "In", "In", "In", "In", "In", "In", "In", "In", "In", "In", "In", "In", "In", "In", "In", "In", "In", "In", "In", "In", "In", "In", "In", "In", "In", "In"], "positions_A": [[-11.691, -14.756, 19.397], [-11.694, -12.852, 21.059], [-11.69, -12.848, 17.745], [-13.348, -11.9, 19.401], [-13.348, -9.991, 21.059], [-13.347, -9.991, 17.748], [-14.999, -9.035, 19.4], [-14.998, -7.127, 21.056], [-14.993, -7.129, 17.743], [-8.389, -14.757, 19.399], [-8.39, -12.852, 21.06], [-8.389, -12.85, 17.745], [-10.041, -11.899, 19.402], [-10.043, -9.99, 21.06], [-10.041, -9.99, 17.754], [-11.697, -9.036, 19.402], [-11.695, -7.129, 21.06], [-11.693, -7.128, 17.749], [-13.345, -6.173, 19.399], [-13.346, -4.267, 21.057], [-13.343, -4.267, 17.742], [-5.088, -14.758, 19.399], [-5.087, -12.853, 21.059], [-5.086, -12.853, 17.743], [-6.739, -11.897, 19.401], [-6.738, -9.99, 21.06], [-6.738, -9.989, 17.744], [-8.388, -9.038, 19.401], [-8.388, -7.127, 21.056], [-8.39, -7.128, 17.755], [-10.045, -6.173, 19.401], [-10.042, -4.268, 21.06], [-10.04, -4.268, 17.745], [-6.733, -6.171, 19.396], [-6.737, -4.267, 21.055], [-6.736, -4.264, 17.744], [1.21, -7.307, 14.557], [0.277, -10.381, 14.529], [-0.027, -0.005, 14.457], [-0.86, -3.155, 14.493], [-1.767, -6.299, 14.493], [-2.754, -9.426, 14.488], [-3.857, -2.044, 14.478], [-4.716, -5.173, 14.452], [-5.713, -8.3, 14.466], [-6.934, -1.116, 14.462], [-7.76, -4.234, 14.493], [2.252, -9.364, 11.941], [-1.952, -1.04, 11.941], [-8.86, -2.081, 11.941], [0.15, -5.202, 11.941], [-0.751, -8.323, 11.941], [-4.956, 0.0, 11.941], [-2.853, -4.162, 11.941], [-3.754, -7.283, 11.941], [-4.655, -10.404, 11.941], [-5.856, -3.121, 11.941], [-6.758, -6.242, 11.941], [0.0, 0.0, 9.492], [-0.901, -3.121, 9.492], [-7.809, -4.162, 9.492], [1.201, -7.283, 9.492], [0.3, -10.404, 9.492], [-3.904, -2.081, 9.492], [-1.802, -6.242, 9.492], [-2.703, -9.364, 9.492], [-6.908, -1.04, 9.492], [-4.805, -5.202, 9.492], [-5.706, -8.323, 9.492], [-8.86, -2.081, 7.0], [0.15, -5.202, 7.0], [-6.758, -6.242, 7.0], [2.252, -9.364, 7.0], [-1.952, -1.04, 7.0], [-2.853, -4.162, 7.0], [-0.751, -8.323, 7.0], [-4.956, 0.0, 7.0], [-5.856, -3.121, 7.0], [-3.754, -7.283, 7.0], [-4.655, -10.404, 7.0]]}, "structure_after_dft": {"cell_A": [[-9.911, 0.0, 0.0], [3.304, -11.444, 0.0], [0.0, 0.0, 28.06]], "symbols": ["Mo", "Se", "Se", "Mo", "Se", "Se", "Mo", "Se", "Se", "Mo", "Se", "Se", "Mo", "Se", "Se", "Mo", "Se", "Se", "Mo", "Se", "Se", "Mo", "Se", "Se", "Mo", "Se", "Se", "Mo", "Se", "Se", "Mo", "Se", "Se", "Mo", "Se", "Se", "In", "In", "In", "In", "In", "In", "In", "In", "In", "In", "In", "In", "In", "In", "In", "In", "In", "In", "In", "In", "In", "In", "In", "In", "In", "In", "In", "In", "In", "In", "In", "In", "In", "In", "In", "In", "In", "In", "In", "In", "In", "In", "In", "In"], "positions_A": [[-11.685, -14.753, 19.378], [-11.69, -12.849, 21.039], [-11.69, -12.845, 17.716], [-13.344, -11.896, 19.384], [-13.346, -9.989, 21.042], [-13.346, -9.988, 17.722], [-14.996, -9.031, 19.384], [-14.992, -7.123, 21.04], [-14.992, -7.124, 17.716], [-8.383, -14.752, 19.378], [-8.385, -12.848, 21.038], [-8.386, -12.844, 17.711], [-10.038, -11.895, 19.383], [-10.04, -9.988, 21.043], [-10.041, -9.986, 17.726], [-11.695, -9.034, 19.388], [-11.692, -7.124, 21.042], [-11.69, -7.127, 17.723], [-13.341, -6.169, 19.381], [-13.338, -4.261, 21.037], [-13.337, -4.263, 17.711], [-5.081, -14.756, 19.381], [-5.085, -12.85, 21.039], [-5.085, -12.849, 17.715], [-6.735, -11.893, 19.381], [-6.735, -9.987, 21.042], [-6.737, -9.984, 17.717], [-8.387, -9.034, 19.386], [-8.385, -7.123, 21.042], [-8.386, -7.126, 17.727], [-10.039, -6.172, 19.385], [-10.038, -4.263, 21.039], [-10.036, -4.266, 17.716], [-6.732, -6.17, 19.382], [-6.731, -4.262, 21.038], [-6.732, -4.263, 17.717], [1.211, -7.303, 14.471], [0.3, -10.39, 14.46], [-0.014, -0.011, 14.446], [-0.868, -3.147, 14.462], [-1.773, -6.269, 14.451], [-2.722, -9.392, 14.429], [-3.864, -2.055, 14.458], [-4.747, -5.18, 14.441], [-5.707, -8.312, 14.44], [-6.918, -1.085, 14.433], [-7.779, -4.212, 14.448], [2.252, -9.364, 11.952], [-1.952, -1.04, 11.952], [-8.86, -2.081, 11.952], [0.15, -5.202, 11.952], [-0.751, -8.323, 11.952], [-4.956, 0.0, 11.952], [-2.853, -4.162, 11.952], [-3.754, -7.283, 11.952], [-4.655, -10.404, 11.952], [-5.856, -3.121, 11.952], [-6.758, -6.242, 11.952], [0.0, 0.0, 9.532], [-0.901, -3.121, 9.532], [-7.809, -4.162, 9.532], [1.201, -7.283, 9.532], [0.3, -10.404, 9.532], [-3.904, -2.081, 9.532], [-1.802, -6.242, 9.532], [-2.703, -9.364, 9.532], [-6.908, -1.04, 9.532], [-4.805, -5.202, 9.532], [-5.706, -8.323, 9.532], [-8.86, -2.081, 7.07], [0.15, -5.202, 7.07], [-6.758, -6.242, 7.07], [2.252, -9.364, 7.07], [-1.952, -1.04, 7.07], [-2.853, -4.162, 7.07], [-0.751, -8.323, 7.07], [-4.956, 0.0, 7.07], [-5.856, -3.121, 7.07], [-3.754, -7.283, 7.07], [-4.655, -10.404, 7.07]]}}, {"contact_thickness": "5 planes", "contact_strains": [0.0291, -0.0277], "area_A2": 113.42, "weight": 0.5, "values": {"electron_barrier_eV": 0.555, "hole_barrier_eV": 1.25, "work_function_of_slab_underside_eV": 4.07, "vacuum_level_change_on_adding_sheet_eV": 0.31, "rigid_work_of_separation_J_per_m2": 0.425, "spacing_between_outer_planes_A": 3.218}, "largest_force_eV_per_A": 0.008, "structure_from_learned_potential": {"cell_A": [[-9.911, 0.0, 0.0], [3.304, -11.444, 0.0], [0.0, 0.0, 30.574]], "symbols": ["Mo", "Se", "Se", "Mo", "Se", "Se", "Mo", "Se", "Se", "Mo", "Se", "Se", "Mo", "Se", "Se", "Mo", "Se", "Se", "Mo", "Se", "Se", "Mo", "Se", "Se", "Mo", "Se", "Se", "Mo", "Se", "Se", "Mo", "Se", "Se", "Mo", "Se", "Se", "In", "In", "In", "In", "In", "In", "In", "In", "In", "In", "In", "In", "In", "In", "In", "In", "In", "In", "In", "In", "In", "In", "In", "In", "In", "In", "In", "In", "In", "In", "In", "In", "In", "In", "In", "In", "In", "In", "In", "In", "In", "In", "In", "In", "In", "In", "In", "In", "In", "In", "In", "In", "In", "In", "In"], "positions_A": [[-11.691, -14.749, 21.911], [-11.695, -12.845, 23.572], [-11.691, -12.842, 20.259], [-13.349, -11.893, 21.915], [-13.349, -9.985, 23.573], [-13.348, -9.984, 20.262], [-15.0, -9.028, 21.914], [-14.999, -7.121, 23.571], [-14.994, -7.122, 20.258], [-8.39, -14.75, 21.913], [-8.391, -12.844, 23.573], [-8.39, -12.843, 20.259], [-10.042, -11.892, 21.915], [-10.044, -9.983, 23.573], [-10.042, -9.983, 20.266], [-11.698, -9.03, 21.916], [-11.696, -7.123, 23.574], [-11.694, -7.121, 20.262], [-13.345, -6.166, 21.913], [-13.346, -4.26, 23.571], [-13.343, -4.26, 20.257], [-5.088, -14.752, 21.913], [-5.088, -12.846, 23.573], [-5.088, -12.846, 20.257], [-6.74, -11.89, 21.914], [-6.74, -9.983, 23.574], [-6.739, -9.982, 20.258], [-8.389, -9.031, 21.915], [-8.389, -7.121, 23.57], [-8.39, -7.121, 20.267], [-10.045, -6.167, 21.915], [-10.043, -4.262, 23.573], [-10.04, -4.262, 20.259], [-6.734, -6.165, 21.911], [-6.737, -4.261, 23.57], [-6.737, -4.257, 20.258], [1.2, -7.299, 17.029], [0.277, -10.379, 17.004], [-0.026, 0.006, 16.941], [-0.873, -3.137, 16.971], [-1.781, -6.277, 16.967], [-2.751, -9.407, 16.965], [-3.87, -2.043, 16.959], [-4.74, -5.169, 16.94], [-5.717, -8.296, 16.948], [-6.935, -1.1, 16.947], [-7.78, -4.217, 16.97], [2.252, -9.364, 14.444], [-1.952, -1.04, 14.444], [-8.86, -2.081, 14.444], [0.15, -5.202, 14.444], [-0.751, -8.323, 14.444], [-4.956, 0.0, 14.444], [-2.853, -4.162, 14.444], [-3.754, -7.283, 14.444], [-4.655, -10.404, 14.444], [-5.856, -3.121, 14.444], [-6.758, -6.242, 14.444], [0.0, 0.0, 11.963], [-0.901, -3.121, 11.963], [-7.809, -4.162, 11.963], [1.201, -7.283, 11.963], [0.3, -10.404, 11.963], [-3.904, -2.081, 11.963], [-1.802, -6.242, 11.963], [-2.703, -9.364, 11.963], [-6.908, -1.04, 11.963], [-4.805, -5.202, 11.963], [-5.706, -8.323, 11.963], [-8.86, -2.081, 9.485], [0.15, -5.202, 9.485], [-6.758, -6.242, 9.485], [2.252, -9.364, 9.485], [-1.952, -1.04, 9.485], [-2.853, -4.162, 9.485], [-0.751, -8.323, 9.485], [-4.956, 0.0, 9.485], [-5.856, -3.121, 9.485], [-3.754, -7.283, 9.485], [-4.655, -10.404, 9.485], [-7.809, -4.162, 7.0], [1.201, -7.283, 7.0], [-5.706, -8.323, 7.0], [0.0, 0.0, 7.0], [-0.901, -3.121, 7.0], [-1.802, -6.242, 7.0], [0.3, -10.404, 7.0], [-3.904, -2.081, 7.0], [-4.805, -5.202, 7.0], [-2.703, -9.364, 7.0], [-6.908, -1.04, 7.0]]}, "structure_after_dft": {"cell_A": [[-9.911, 0.0, 0.0], [3.304, -11.444, 0.0], [0.0, 0.0, 30.574]], "symbols": ["Mo", "Se", "Se", "Mo", "Se", "Se", "Mo", "Se", "Se", "Mo", "Se", "Se", "Mo", "Se", "Se", "Mo", "Se", "Se", "Mo", "Se", "Se", "Mo", "Se", "Se", "Mo", "Se", "Se", "Mo", "Se", "Se", "Mo", "Se", "Se", "Mo", "Se", "Se", "In", "In", "In", "In", "In", "In", "In", "In", "In", "In", "In", "In", "In", "In", "In", "In", "In", "In", "In", "In", "In", "In", "In", "In", "In", "In", "In", "In", "In", "In", "In", "In", "In", "In", "In", "In", "In", "In", "In", "In", "In", "In", "In", "In", "In", "In", "In", "In", "In", "In", "In", "In", "In", "In", "In"], "positions_A": [[-11.685, -14.745, 21.814], [-11.69, -12.842, 23.475], [-11.69, -12.839, 20.154], [-13.345, -11.89, 21.82], [-13.348, -9.982, 23.478], [-13.348, -9.983, 20.159], [-14.996, -9.024, 21.819], [-14.993, -7.115, 23.475], [-14.992, -7.116, 20.152], [-8.383, -14.745, 21.814], [-8.385, -12.84, 23.474], [-8.386, -12.837, 20.147], [-10.038, -11.888, 21.819], [-10.041, -9.981, 23.479], [-10.042, -9.98, 20.166], [-11.696, -9.028, 21.824], [-11.694, -7.118, 23.478], [-11.693, -7.121, 20.16], [-13.341, -6.161, 21.817], [-13.339, -4.254, 23.473], [-13.337, -4.255, 20.147], [-5.083, -14.749, 21.817], [-5.086, -12.843, 23.476], [-5.086, -12.844, 20.151], [-6.735, -11.885, 21.817], [-6.735, -9.979, 23.477], [-6.737, -9.977, 20.153], [-8.387, -9.026, 21.822], [-8.385, -7.116, 23.477], [-8.389, -7.118, 20.167], [-10.042, -6.165, 21.822], [-10.039, -4.256, 23.475], [-10.037, -4.26, 20.152], [-6.732, -6.162, 21.817], [-6.731, -4.255, 23.474], [-6.733, -4.255, 20.155], [1.212, -7.286, 16.944], [0.271, -10.385, 16.943], [-0.038, 0.007, 16.935], [-0.881, -3.128, 16.944], [-1.775, -6.259, 16.94], [-2.74, -9.383, 16.931], [-3.885, -2.054, 16.943], [-4.75, -5.179, 16.939], [-5.712, -8.305, 16.932], [-6.941, -1.064, 16.928], [-7.781, -4.184, 16.934], [2.252, -9.364, 14.464], [-1.952, -1.04, 14.464], [-8.86, -2.081, 14.464], [0.15, -5.202, 14.464], [-0.751, -8.323, 14.464], [-4.956, 0.0, 14.464], [-2.853, -4.162, 14.464], [-3.754, -7.283, 14.464], [-4.655, -10.404, 14.464], [-5.856, -3.121, 14.464], [-6.758, -6.242, 14.464], [0.0, 0.0, 12.022], [-0.901, -3.121, 12.022], [-7.809, -4.162, 12.022], [1.201, -7.283, 12.022], [0.3, -10.404, 12.022], [-3.904, -2.081, 12.022], [-1.802, -6.242, 12.022], [-2.703, -9.364, 12.022], [-6.908, -1.04, 12.022], [-4.805, -5.202, 12.022], [-5.706, -8.323, 12.022], [-8.86, -2.081, 9.607], [0.15, -5.202, 9.607], [-6.758, -6.242, 9.607], [2.252, -9.364, 9.607], [-1.952, -1.04, 9.607], [-2.853, -4.162, 9.607], [-0.751, -8.323, 9.607], [-4.956, 0.0, 9.607], [-5.856, -3.121, 9.607], [-3.754, -7.283, 9.607], [-4.655, -10.404, 9.607], [-7.809, -4.162, 7.168], [1.201, -7.283, 7.168], [-5.706, -8.323, 7.168], [0.0, 0.0, 7.168], [-0.901, -3.121, 7.168], [-1.802, -6.242, 7.168], [0.3, -10.404, 7.168], [-3.904, -2.081, 7.168], [-4.805, -5.202, 7.168], [-2.703, -9.364, 7.168], [-6.908, -1.04, 7.168]]}}], "run_times": ["starting structure from the learned potential PET-MAD, 2 runs (80 to 91 atoms): 30 s each on 16 vCPUs (AMD EPYC, Intel Xeon).", "r²SCAN+rVV10 relaxation in our DFT code, 2 runs (80 to 91 atoms): 347 to 803 s each on 16 vCPUs (AMD EPYC).", "r²SCAN+rVV10 single point in our DFT code, 2 runs (80 to 91 atoms): 91 to 165 s each on 60 vCPUs (AMD EPYC).", "r²SCAN+rVV10 single points on the whole and its two parts in our DFT code, 2 runs (80 to 91 atoms): 202 to 358 s each on 16 vCPUs (AMD EPYC)."]}